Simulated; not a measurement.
{"formula": "Sm2Mn3Sb4S12", "space_group": "P-1", "property": "relaxed structure and ground state", "method": {"name": "rVV10", "program": "VASP 6.6.1", "in_general": "The crystal is relaxed with density functional theory in VASP, a plane-wave PAW code, using rVV10, a nonlocal van der Waals functional, with spin. DFT starts from a learned potential's guess (PET-MAD or PET-OMat) where that lies near the starting structure, and from the starting structure too where the guess goes far. A few collinear magnetic orders are tried wherever a moment survives, and the relaxation keeps the starting symmetry unless such an order lowers it. All this is at 0 K, for perfectly ordered crystals, without zero-point energy, spin–orbit coupling or a Hubbard U. VASP gives the energies, forces and stresses, and our own optimiser moves the atoms and the cell, with the stress corrected for the finite cutoff.", "caveats": ["Sm's empty 4f level may really lie below the conduction band, and narrow the gap.", "Holding 4f in the core can leave false steps in formation energy against La and Lu, which keep it in the valence. We haven't measured them in rVV10. A frozen 4f shell overstates the lanthanides' contraction. In our r²SCAN tests against measured cells, insulators' volumes were typically 2% too large with Pr or Nd and 1 to 2% too small with Dy to Tm, against 0.5% too large with Y, La or Lu.", "This functional's exchange is a GGA's, which makes a magnetic insulator's gap far too narrow, or closes it. In our test rev-vdW-DF2 gave NiCl₂ 1.0 eV, where HSE06 gave 4.2.", "Our PAW files hold the 4f electrons of Sm in the core, as those of a trivalent ion, so its 4f moments and levels are left out unless a method treats that shell by name."]}, "notes": ["Sm is calculated as trivalent, with its 4f electrons held in the core, so their moment and levels are left out.", "This functional's exchange is a GGA's, which makes a magnetic insulator's gap far too narrow, or closes it. In our test rev-vdW-DF2 gave NiCl₂ 1.0 eV, where HSE06 gave 4.2."], "structure": {"cell": {"a": 3.924, "b": 10.243, "c": 12.098, "alpha": 93.07, "beta": 98.2, "gamma": 100.56}, "sites": [["Sm", "2i", 0.1219, 0.3455, 0.8629], ["Mn", "1a", 0, 0, 0], ["Mn", "2i", 0.2569, 0.9973, 0.3862], ["Sb", "2i", 0.2797, 0.7382, 0.8154], ["Sb", "2i", 0.4916, 0.6617, 0.4498], ["S", "2i", 0.0951, 0.4776, 0.6505], ["S", "2i", 0.1356, 0.0789, 0.1987], ["S", "2i", 0.1731, 0.8643, 0.5455], ["S", "2i", 0.2651, 0.4428, 0.1033], ["S", "2i", 0.4126, 0.8208, 0.0235], ["S", "2i", 0.4973, 0.1991, 0.7142]], "relaxed_in": "rVV10", "starting_structure": "a measured one from the Crystallography Open Database", "before_relaxation": {"space_group": "C2/m", "cell": {"a": 19.878, "b": 3.903, "c": 14.875, "beta": 126.63}, "sites": [["Sm", "4i", 0.24, 0, 0.1333], ["Mn", "2a", 0, 0, 0], ["Mn", "4i", 0.1987, 0, 0.3779], ["Sb", "4i", 0.1056, 0, 0.551], ["Sb", "4i", 0.4627, 0, 0.1893], ["S", "4i", 0.0561, 0, 0.1966], ["S", "4i", 0.1702, 0, 0.8946], ["S", "4i", 0.2549, 0, 0.7081], ["S", "4i", 0.348, 0, 0.5503], ["S", "4i", 0.3959, 0, 0.9754], ["S", "4i", 0.4107, 0, 0.346]]}}, "values": {"volume_Å3_per_atom": 22.46, "density_g_per_cm3": 4.71, "formation_energy_eV_per_atom": -0.828, "band_gap_eV": 0.78, "least_direct_gap_eV": 0.93, "magnetic_order_without_4f_moments": "antiferromagnetic", "net_spin_moment_without_4f_moments_μB_per_formula_unit": 0.0, "largest_atomic_spin_moment_without_4f_moments_μB": 4.06}, "measured": ["The calculation began from the structure of COD 4316011 (Zhao et al., Inorganic Chemistry, 2010, doi:10.1021/ic9025206)."], "notes_on_the_results": {"notes": ["Relaxed Sm₂Mn₃Sb₄S₁₂: space group P-1, 21 atoms in the primitive cell, 22.46 Å³ per atom, 4.71 g/cm³", "The crystal began in space group C2/m with 21 atoms in the primitive cell, and lost some of that symmetry.", "Neighbours: Sm has 8 S at 2.89 to 2.99 Å. Mn1 has 6 S (2 at 2.45, 2 at 2.66 and 2 at 2.73 Å) [MnS₆ octahedron, uneven bonds, angles 86 to 94°]. Mn2 has 6 S (5 at 2.42 to 2.69 and 1 at 3.29 Å) and 1 Mn at 3.11 Å [MnS₆ octahedron, uneven bonds, angles 79 to 103°]. Sb1 has 6 S at 2.56 to 3.15 Å [1 more S at 3.57 Å]. Sb2 has 5 S at 2.50 to 3.10 Å [1 more S at 3.52 Å]. S1 has 3 Sb (1 at 2.57, 1 at 2.71 and 1 at 3.15 Å) and 1 Sm at 2.96 Å. S2 has 2 Mn at 2.45 and 2.47 Å and 2 Sb at 2.70 and 2.72 Å. S3 has 3 Mn (1 at 2.42, 1 at 2.44 and 1 at 2.59 Å) and 2 Sb at 2.88 and 3.10 Å. S4 has 2 Sb at 2.88 and 2.92 Å and 3 Sm (1 at 2.89, 1 at 2.91 and 1 at 2.96 Å). S5 has 1 Sb at 2.56 Å, 2 Mn at 2.66 and 2.73 Å and 2 Sm at 2.97 and 2.99 Å. S6 has 1 Sb at 2.50 Å, 2 Mn at 2.69 and 3.29 Å and 2 Sm at 2.93 and 2.99 Å. The shortest Sb–Sb distance is 3.60 Å, Mn–Sb 3.81 Å, Sm–Sm 3.92 Å and Sm–Mn 3.97 Å.", "Formation energy: −0.828 eV per atom, from rhombohedral Sm (space group R-3m), antiferromagnetic γ-Mn (space group I4/mmm, not its usual form), rhombohedral Sb (space group R-3m) and orthorhombic S₈ (space group Fddd).", "Holding 4f in the core can leave false steps in formation energy against La and Lu, which keep it in the valence. We haven't measured them in rVV10. A frozen 4f shell overstates the lanthanides' contraction. In our r²SCAN tests against measured cells, insulators' volumes were typically 2% too large with Pr or Nd and 1 to 2% too small with Dy to Tm, against 0.5% too large with Y, La or Lu. Sm's empty 4f level may really lie below the conduction band, and narrow the gap.", "Magnetism: antiferromagnetic, with no net moment. Spins are opposed in all of the Mn2–Mn2 pairs at 3.11 Å and in none at 3.64 Å. The spins form alternating (102) layers, 3.0 Å apart. The pairs that S bridges at over 140° are Mn–S–Mn at 4.64 Å (141°), all opposed. The moments within atomic spheres, whose radii are about 0.4 of each atom's shortest bond and so grow with it, are Mn1 ±4.06, Mn2 ±3.93 μB. Sm's 4f moment is left out, since its 4f electrons are held in the core.", "This is the lowest state found from 16 collinear starts. On one structure from earlier in the search, far from the final one, rougher runs with fewer k-points give the states these energies in meV per Mn, by the share of pairs that are opposed: this order (half of Mn2–Mn2 at 3.36 Å and all of Mn1–Mn2 at 4.63 Å), −104; half of Mn2–Mn2 at 3.36 Å and none of Mn1–Mn2 at 4.63 Å, −78; all of Mn2–Mn2 at 3.36 Å and half of Mn1–Mn2 at 4.63 Å, −76; parallel, 0. With each relaxed and with the full k-points, this state lies 92 meV per Mn below parallel spins. The list leaves out further states, from −38 up.", "Band gap (rVV10): 0.78 eV, indirect. The least direct gap is 0.93 eV. That is in the zone of the magnetic cell, which is twice as large as the crystal's primitive cell and folds its bands."]}, "run_times": {"this_calculation": ["The learned potential PET-OMat, first guess at the structure, which DFT may not use (21 atoms): 16 s on 4 vCPUs (AMD EPYC).", "VASP, rVV10 single point, 23 runs (spin-polarised): from 1.9 min (21 atoms, 24 k-points, light settings) to 38 min (42 atoms, 24 k-points) on 32 vCPUs, summing to 3.3 h.", "The learned potential PET-OMat, finite-difference Hessian to precondition DFT's relaxation, 2 runs: 10 s (21 atoms) and 14 s (42 atoms) on 4 vCPUs (Intel Xeon).", "VASP, rVV10 relaxation, 2 runs (spin-polarised): 13 min (21 atoms, 24 k-points, 4 steps) and 2.9 h (42 atoms, 12 k-points, 13 steps) on 32 vCPUs (AMD EPYC).", "VASP, rVV10 single point with band energies (42 atoms, 24 k-points, bands at 193 k-points, spin-polarised): 5.7 h on 32 vCPUs (AMD EPYC).", "Together these used 386 vCPU-hours."]}}